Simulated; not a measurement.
{"formula": "Cd4ZnSe5", "space_group": "R3m", "property": "point defect", "of": {"defect": "Se vacancy", "site": ["Se", "3a", 0, 0, 0.4523]}, "method": {"name": "r²SCAN+rVV10 supercell at one k-point, searched from several starting structures in PBEsol, corrected for its size, and set against HSE06's band edges", "program": "VASP 6.6.1, with our DFT code for the band edges and the permittivity, and pydefect 0.10.1 for the correction", "known_error": "Seven anion vacancies' levels were 0.6 eV from measured ones on average; formation energies were 0.5 eV off for Schottky and Frenkel pairs, nearly all in halides, and a like calculation of neutral oxygen vacancies was 0.8 eV off."}, "notes": ["Charges from +2 to 0 were calculated, in a supercell of 70 atoms whose images lie 11.2 Å apart. There, at one mean-value k-point, away from Γ, VASP relaxed nine defect structures with PBEsol, and then, with r²SCAN+rVV10, the best at each charge that the defect held. A relaxation stops, often at its first step in the second functional, once it is predicted to gain under 4 meV more in the first or 8 meV in the second, and that gain is counted. One that runs out of steps may have up to 50 meV left. The size correction (after Kumagai and Oba) uses a static permittivity of 9.7 to 10.1 by axis. Of three sites it is on the one that is lowest at a charge of +2, by 0.16 and 0.18 eV in PBEsol. Its other charges were started only there, and on another site its levels may differ. Of the five sites that Se has, only three were calculated.", "Only the nearest neighbours are listed, so longer bonds may be left out."], "caution": "Some of these results are doubtful; see the notes after them.", "structure": {"cell": {"a": 4.24, "c": 52.336}, "sites": [["Cd", "3a", 0, 0, 0], ["Cd", "3a", 0, 0, 0.1965], ["Cd", "3a", 0, 0, 0.4018], ["Cd", "3a", 0, 0, 0.5983], ["Zn", "3a", 0, 0, 0.7986], ["Se", "3a", 0, 0, 0.0503], ["Se", "3a", 0, 0, 0.2468], ["Se", "3a", 0, 0, 0.4523], ["Se", "3a", 0, 0, 0.6485], ["Se", "3a", 0, 0, 0.8452]], "relaxed_in": "r²SCAN+rVV10", "starting_structure": "a calculated one from the Alexandria database"}, "values": {"host_band_gap_eV": 1.57, "stable_charges": [2, 0], "further_charges_may_be_stable": true, "transition_levels": [{"charges": "+2/0", "above_valence_band_eV": 1.1, "below_conduction_band_eV": 0.47}], "formation_energy_with_fermi_level_at_valence_band_top_eV": {"+2": -0.41, "+1": 1.07, "0": 1.79}, "formation_energy_with_fermi_level_in_mid_gap_eV": 1.16, "growth_for_these_energies": {"favours_the_defect": "most", "chemical_potentials_from_elements_at_0_K_eV": {"Se": -1.45}, "in_equilibrium_with": ["the phases into which the crystal would decompose, in its place", "elemental Cd", "solid CdSe from the Materials Project"]}, "opposite_growth": {"chemical_potentials_from_elements_at_0_K_eV": {"Se": 0.0}, "in_equilibrium_with": ["the phases into which the crystal would decompose, in its place", "elemental Se"], "adds_to_formation_energy_eV": 1.45}, "capture_of_a_carrier": {"charge_before": 1, "captures": "electron", "zero_phonon_line_eV": 0.86, "relaxation_energy_eV": 1.17, "mean_phonon_energy_meV": 8, "huang_rhys_factor": 147.1, "classical_barrier_to_nonradiative_capture_eV": 0.02, "emission_peak_if_radiative_eV": null, "emission_width_at_300_K_eV": null}}, "ground_state": {"method": "r²SCAN+rVV10", "program": "our DFT code", "energy_above_hull_meV_per_atom": 18, "magnetic_order": "none"}, "notes_on_the_results": {"notes": ["Aligned by the mean electrostatic potential, HSE06's valence-band top lies 0.27 eV below r²SCAN+rVV10's, and its conduction-band bottom 0.26 eV above r²SCAN+rVV10's, whose gap is 1.04 eV with the supercell's settings. Unless it is said below, a deep level stays put while those edges move, so its depth changes by that edge's shift.", "The level (+2/0) takes more than one electron at once (negative U), and there the charge +1 lies 0.38 eV higher.", "At a charge of +2, its 3 nearest Zn (at first 2.54 Å away) move about 0.8 Å outwards, and its nearest Cd (at first 2.64 Å away) moves about 0.7 Å outwards. At a charge of 0, one Cd atom nearby moves 1.1 Å towards the site, and then has 1 Zn at 2.62 Å and 3 Se at 2.78 to 3.01 Å.", "These energies put the crystal 18 meV per atom above its competing phases of other formulas, which is within the functional's error, so it is taken as level with them, which narrows the chemical potentials' range or fixes them.", "At a charge of +1 the defect can capture an electron from the conduction-band bottom, which frees 0.86 eV. The atoms then move, by 12.5 amu^½ Å in mass-weighted distance, and give 1.17 eV to phonons, which is more than that, so it gives off no light. Of that relaxation, 0.07 eV is the correction for the cell's size, mostly for the ions' polarisation beyond it. The motion and its forces are only those within the cell. By the forces that set off that motion, the phonons' mean energy is 8 meV, and so the Huang–Rhys factor is 147. The two states' parabolas cross 0.02 eV up, which is the classical barrier to capture without light. Any error in HSE06's gap passes into these energies. This capture is at the level (+1/0), 0.71 eV above the valence-band top and 0.86 eV below the conduction-band bottom. That isn't among the levels above, since the state at a charge of +1 misses being stable by 0.38 eV where it comes nearest. In that state, with one unpaired electron and 42% of the atoms' spin on one Cd, its 3 nearest Zn (at first 2.54 Å away) move about 0.65 Å outwards, and its nearest Cd (at first 2.64 Å away) moves about 0.45 Å inwards. Stiff modes rule the phonons' mean energy, so the Huang–Rhys factor is a lower bound. In our tests in GaN, this method's emission peaks were 0.15 to 0.9 eV too low.", "No run was made at a negative charge, since the search stops where PBEsol shows no level of the defect's own for more electrons, so such a state isn't ruled out.", "A separate search, for the crystal's doping limits, found this defect lower, with a formation energy at the valence-band top of 3.04 eV at a charge of −1, though perhaps on another site. So a stable charge or a level may be missing or wrong here.", "With the Fermi level less than 0.20 eV above the valence-band top its energy is below zero, so it would form until it had pushed the Fermi level back.", "The remaining notes are on the crystal's structure and ground state.", "At its size, the gap in r²SCAN+rVV10 is typically 20 to 40% too narrow, by our tests, and can be under half the real one."]}, "run_times": {"this_property": ["Our DFT code, r²SCAN single point, 2 runs (10 atoms): 15 s (49 k-points) and 31 s (169 k-points) on 4 vCPUs (AMD EPYC).", "Our DFT code, r²SCAN single point with band energies, 2 runs (10 atoms, 49 k-points): 15 s (bands at 3 k-points) and 25 s (bands at 28 k-points) on 4 vCPUs (AMD EPYC).", "Our DFT code, HSE06 single point (10 atoms, 64 k-points): 83 s on 16 vCPUs (Intel Xeon).", "Our DFT code, r²SCAN single point with band energies (10 atoms, 100 k-points, bands at 4 k-points): 15 s on 4 vCPUs (Intel Xeon 6975P-C).", "Our DFT code, r²SCAN DFPT Γ-point phonons, permittivity and Born charges with their ground state (10 atoms, 100 k-points, 200-point k-mesh for the density and further k-points of its own for the field's response): 6.9 min on 4 vCPUs (Intel Xeon Platinum 8488C).", "pydefect, finite-size charge corrections, 9 runs: 1 to 3 s each on 4 vCPUs (AMD EPYC), summing to 20 s.", "Its runs, timed or not, include those on the perfect crystal, and any on an element, but not those behind its hull of competing phases."]}}